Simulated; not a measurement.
{"formula": "K2LiFeF6", "space_group": "Fm-3m", "property": "refractive index and optical absorption", "method": {"name": "r²SCAN+U by independent particles, moved to HSE06's gap, without excitons, local fields, phonons or spin–orbit coupling", "program": "dft", "known_error": "We have no test on magnets, and in our tests on 54 other crystals with direct gaps over 1.2 eV, it missed the refractive index measured below the gap by 3% on average."}, "notes": ["In a magnet one shift for all transitions is crude, and those within an ion's own shell, which colour many such crystals, are missing.", "The onsets share the error of HSE06's gap. In our tests on 44 magnetic insulators of 3d metals, HSE06 missed the measured gap, mostly an edge of absorption, by 0.7 eV on average, and was usually too wide.", "The remaining notes are on the crystal's structure and ground state.", "In our tests on five chlorides and bromides, the gap in r²SCAN with a U was up to 1.5 eV too narrow. We have tested no fluoride, whose gap may be several eV too narrow.", "r²SCAN+U can choose the wrong magnetic order, or give one to a crystal that really has none."], "caution": "Some of these results are doubtful; see the notes after them.", "values": {"refractive_index_at_long_wavelengths": 1.49, "electronic_permittivity": 2.22, "refractive_index_at_589_nm": 1.5, "abbe_number": 59, "onset_of_direct_absorption_at_1_per_μm_eV": 5.39, "onset_above_band_gap_eV": 0.27, "onset_of_direct_absorption_at_10_per_μm_eV": 6.33, "direct_absorption_at_589_nm_per_μm": 0, "efficiency_of_an_ideal_solar_cell_0.5_μm_thick_by_direct_absorption_percent": 0.0}, "structure": {"cell": {"a": 7.987}, "sites": [["K", "8c", 0.25, 0.25, 0.25], ["Li", "4a", 0, 0, 0], ["Fe", "4b", 0.5, 0.5, 0.5], ["F", "24e", 0.2568, 0, 0]], "relaxed_in": "r²SCAN+U (U = 2.5 eV on Fe)", "starting_structure": "a calculated one from the Materials Project"}, "ground_state": {"method": "r²SCAN+U", "program": "dft", "energy_above_hull_meV_per_atom": 0, "magnetic_order": "antiferromagnetic"}, "notes_on_the_results": {"notes": ["Every transition is moved up by 1.34 eV, which makes the least direct gap 5.12 eV, as in HSE06. That is also its band gap.", "The transition across r²SCAN+U's least direct gap is forbidden or nearly so: its Kane energy 2|p|²/m is under 0.01 eV. No transition at that point up to 3.0 eV higher has a mean Kane energy of 1 eV.", "Some polarisation reaches 1 per μm at 5.38 eV, but from 5.52 to 6.10 eV none does, and only at 6.14 eV do they all. In between, the strongest absorption falls back to 0.00 per μm, at 5.84 eV.", "Up to 12 eV, the mean ε₂, smoothed by 0.1 eV, has peaks of 2.2 at 6.5 eV, 1.7 at 7.6 eV and 2.0 at 9.0 eV.", "A weaker band lies below the main absorption, and the onset at 1 per μm may be either's."]}, "run_times": {"this_property": ["HSE06 single point (20 atoms, 32 k-points, spin-polarised): 22 s on 16 vCPUs (Intel Xeon).", "r²SCAN+U single point with independent-particle optics (20 atoms, 216 k-points, 146 bands, k·p interpolation between the k-points, spin-polarised): 51 s on 16 vCPUs (Intel Xeon).", "r²SCAN+U single point with independent-particle optics (20 atoms, 216 k-points, 1 k-point for the optics, 44 empty bands, spin-polarised): 34 s on 16 vCPUs (Intel Xeon).", "Together these used 29 vCPU-minutes."]}}